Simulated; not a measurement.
{"formula": "RbCr4TiSe8", "space_group": "C2/m", "property": "Bader charges", "method": {"name": "r²SCAN, with Bader's analysis of the density", "program": "our DFT code", "known_error": "In our tests on over 100 crystals, our DFT code's and VASP's mean charges of an element differed by 0.01 e in the median, and by about 0.3 e at most, in perchlorates, where our DFT code's match a calculation with all the electrons."}, "notes": ["Sites are numbered by element in the order of the structure's list, and are given only where an element's atoms differ by 0.05 e or more.", "A Bader charge is not an oxidation state: in a salt it's usually smaller, and in an alloy it also counts how the atoms share the space.", "Our own script averages the atoms' charges, and gives any maximum of the density on a bond between two like atoms of a non-metal or metalloid to those atoms.", "Electrons between the atoms, as in an electride, count as an atom's unless the density has a maximum there.", "The remaining notes are on the crystal's structure and ground state.", "r²SCAN can give a metal moments that are too large, or that the real one lacks, and can choose the wrong order."], "caution": "The crystal's structure or ground state is in some doubt; see the notes after the results.", "structure": {"cell": {"a": 18.884, "b": 3.684, "c": 9.205, "beta": 103.77}, "sites": [["Rb", "2a", 0, 0, 0], ["Cr", "4i", 0.1586, 0, 0.4807], ["Cr", "4i", 0.2058, 0, 0.8367], ["Ti", "2d", 0, 0.5, 0.5], ["Se", "4i", 0.0763, 0, 0.6624], ["Se", "4i", 0.2621, 0, 0.3459], ["Se", "4i", 0.3297, 0, 0.0104], ["Se", "4i", 0.411, 0, 0.6734]], "relaxed_in": "r²SCAN", "starting_structure": "a calculated one, made by putting other elements into a structure from the Materials Project or the Crystallography Open Database and relaxing it with the learned potential PET-OMat"}, "values": {"mean_charges_e": {"Rb": 0.84, "Cr": 1.25, "Ti": 1.65, "Se": -0.93}, "charges_of_unlike_sites_e": {"Se1": -1.01, "Se2": -0.94, "Se3": -0.84, "Se4": -0.95}, "mean_basin_volumes_Å3": {"Rb": 27.9, "Cr": 10.8, "Ti": 10.1, "Se": 28.7}}, "ground_state": {"method": "r²SCAN", "program": "our DFT code", "energy_above_hull_meV_per_atom": 14, "magnetic_order": "ferromagnetic"}, "notes_on_the_results": {"notes": ["The remaining notes are on the crystal's structure and ground state.", "The ground state's bands, in r²SCAN, touch or overlap only slightly, and that functional can close a real gap."]}, "run_times": {"this_property": ["Our DFT code, r²SCAN single point with Bader charges (14 atoms, 432 k-points, spin-polarised): 3.0 min on 16 vCPUs (Intel Xeon)."]}}